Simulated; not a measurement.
{"formula": "Ta4N5", "space_group": "I4/m", "property": "core-level shift in X-ray photoemission", "of": {"line": "N 1s", "reference": "TiN, in space group 225"}, "method": {"name": "r²SCAN without spin–orbit coupling, with a core electron lifted to the Fermi level on one atom in a supercell of 36 atoms, and the valence electrons relaxed (ΔSCF). Our own script subtracts the reference crystal's result", "program": "VASP 6.6.1", "known_error": "In our tests on 43 lines of metals it missed the measured shifts by 0.3 eV on average, and Pd's and Pt's in intermetallics were about 0.6 too high."}, "notes": ["The sites of N are numbered as the structure lists them, and a value without a site is the mean over its atoms.", "A positive shift is a higher binding energy than the reference's. The initial-state part is from the level's depth in the ground state, and the screening part is positive where the hole is screened less well than in the reference. Satellites, vibrations and surfaces are left out.", "The level's depth is from the crystal's own cell, and the screening part from two runs of the supercell with the same settings, with the hole and without. There the hole's atom is a species of its own, and the others may have softer PAW files.", "The reference was calculated at its measured structure."], "structure": {"cell": {"a": 6.862, "c": 4.267}, "sites": [["Ta", "8h", 0.1055, 0.2832, 0], ["N", "2a", 0, 0, 0], ["N", "8h", 0.1915, 0.5916, 0]], "relaxed_in": "r²SCAN", "starting_structure": "a calculated one from the Materials Project"}, "values": {"binding_energy_from_the_fermi_level_eV": 397.5, "binding_energy_shift_eV": 0.33, "initial_state_part_eV": 0.24, "screening_part_eV": 0.09, "binding_energy_from_the_fermi_level_by_site_eV": {"N1": 397.63, "N2": 397.47}, "binding_energy_shift_by_site_eV": {"N1": 0.46, "N2": 0.3}, "initial_state_part_by_site_eV": {"N1": 0.28, "N2": 0.23}, "screening_part_by_site_eV": {"N1": 0.18, "N2": 0.07}, "counted_from": "the Fermi level", "reference_counted_from": "the Fermi level"}, "ground_state": {"method": "r²SCAN", "program": "our DFT code", "energy_above_hull_meV_per_atom": 52, "magnetic_order": "none"}, "run_times": {"this_property": ["VASP, r²SCAN ground state with its core levels, 2 runs: 46 s (2 atoms, 22×22×22 k-mesh) and 69 s (9 atoms, 864 k-points) on 16 vCPUs (AMD EPYC).", "VASP, r²SCAN ΔSCF core-level binding energy from a ground state and a core-hole run, 3 runs (4×4×4 k-mesh): from 4.0 min (36 atoms) to 6.1 min (54 atoms) on 16 vCPUs (AMD EPYC), summing to 14 min.", "Together these used 4.4 vCPU-hours.", "Its runs, timed or not, include those on its reference."]}}